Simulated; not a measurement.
{"formula": "BaPd(IO3)4", "space_group": "P1", "property": "second-order optical susceptibility", "method": {"name": "r²SCAN perturbation theory to third order, for the electrons at low frequency with the ions held", "program": "The DFT code, with our own scripts for the figures over directions", "known_error": "In our tests on 17 crystals with gaps over 1.5 eV in r²SCAN, a main entry was typically 15% from the one measured with infrared light and at worst 3 times it, in NaNO₂, and small entries were far rougher."}, "notes": ["The response has local fields but no excitons, and keeps r²SCAN's own gap, which is about 2.4 eV on its k-mesh, though a mesh can miss the band edges.", "d is half of χ⁽²⁾, in Voigt's notation with x along a and y in the plane of a and b. Symmetry, and Kleinman's at low frequency, gives the entries that aren't listed, and all change sign in the inverted crystal.", "A powder's d is Kurtz and Perry's root mean square over orientations, which ignores phase matching. The largest d is a size, without its sign.", "The values leave out spin–orbit coupling.", "The remaining notes are on the crystal's structure and ground state.", "In our tests on compounds of Rh, Ir, Pd, Pt or Au with oxygen or a halogen, the gap in r²SCAN was typically 30 to 50% narrower than HSE06's, which may itself be too wide."], "values": {"powder_d_pm_per_V": 7.31, "largest_d_with_pump_and_harmonic_polarised_alike_pm_per_V": 16.1, "light_polarised_for_that_d": "at θ = 23° from z and φ = −122° from x", "d_pm_per_V": {"d33": -13.1, "d23": 3.67, "d32": -3.06, "d13": 2.6, "d11": 2.21, "d12": 1.02, "d14": -0.99, "d31": -0.88, "d22": -0.73, "d16": -0.21}, "refractive_indices_for_light_polarised": {"at θ = 90° from z and φ = 176° from x": 1.793, "at θ = 80° from z and φ = 86° from x": 1.995, "at θ = 10° from z and φ = −94° from x": 2.11}, "miller_ratio_pm_per_V": 0.305}, "structure": {"cell": {"a": 5.835, "b": 7.374, "c": 8.109, "alpha": 105.35, "beta": 94.36, "gamma": 112.66}, "sites": [["Ba", "1a", 0.0008, 0.0003, 0.0003], ["Pd", "1a", 0.2191, 0.9977, 0.4747], ["I", "1a", 0.3011, 0.6928, 0.6898], ["I", "1a", 0.3075, 0.6432, 0.1739], ["I", "1a", 0.6111, 0.3441, 0.848], ["I", "1a", 0.6823, 0.308, 0.3425], ["O", "1a", 0.0326, 0.3955, 0.0943], ["O", "1a", 0.0801, 0.7809, 0.5928], ["O", "1a", 0.111, 0.7894, 0.2356], ["O", "1a", 0.1692, 0.697, 0.8862], ["O", "1a", 0.2919, 0.2109, 0.7066], ["O", "1a", 0.3401, 0.2131, 0.3528], ["O", "1a", 0.424, 0.6436, 0.3865], ["O", "1a", 0.483, 0.3109, 0.0417], ["O", "1a", 0.5765, 0.9396, 0.774], ["O", "1a", 0.6306, 0.6018, 0.8781], ["O", "1a", 0.688, 0.0639, 0.2283], ["O", "1a", 0.8121, 0.3393, 0.5637]], "relaxed_in": "r²SCAN", "starting_structure": "a measured one from the Crystallography Open Database"}, "ground_state": {"method": "r²SCAN", "program": "dft", "energy_above_hull_meV_per_atom": 0, "magnetic_order": "none"}, "notes_on_the_results": {"notes": ["Miller's ratio is the powder's d over the cube of the mean linear susceptibility. The run bounds its own numerical error at 0.01 pm/V in an entry of d."]}, "run_times": {"this_property": ["r²SCAN DFPT Raman tensors and χ⁽²⁾ with their ground state (18 atoms, 36 k-points, further k-points of its own for the field's response): 2.8 min on 16 vCPUs (Intel Xeon)."]}}